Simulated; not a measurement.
{"formula": "CsCaTaS4", "space_group": "P2_1/m", "property": "spin–orbit splittings at the band edges", "method": {"name": "r²SCAN with spin–orbit coupling", "program": "dft", "known_error": "In our tests on 11 semiconductors with no atom heavier than tellurium, r²SCAN's split-off energies were typically 5% under the measured ones (in Carrier and Wei, arXiv:cond-mat/0403409), while its gaps are usually too narrow, and its spin splittings have had only one test against measurement (Sakano et al., arXiv:1205.3005)."}, "notes": ["The bands, and so the gap, were made self-consistent with spin–orbit coupling, with no atom moved.", "The crystal has an inversion, which with time reversal keeps every level twofold, so no band's spins are split.", "Coordinates of k are in the reciprocal axes of the conventional cell.", "The remaining notes are on the crystal's structure and ground state.", "The gap in r²SCAN+rVV10 is typically 20 to 30% too narrow, by our tests."], "structure": {"cell": {"a": 6.703, "b": 6.925, "c": 9.421, "beta": 108.53}, "sites": [["Cs", "2e", 0.2353, 0.25, 0.4392], ["Ca", "2e", 0.2765, 0.25, 0.9538], ["Ta", "2e", 0.7198, 0.25, 0.8341], ["S", "2e", 0.9181, 0.25, 0.6784], ["S", "2e", 0.9328, 0.25, 0.0725], ["S", "4f", 0.5043, 0.0056, 0.2027]], "relaxed_in": "r²SCAN+rVV10", "starting_structure": "a calculated one from the Alexandria database"}, "values": {"r²SCAN_gap_without_the_coupling_eV": 2.81, "r²SCAN_gap_with_the_coupling_eV": 2.8, "valence_top_at": "near k = (0.37, 0, 0.25)", "conduction_bottom_at": "Γ", "valence_spin_splitting_meV": 0, "valence_spin_splitting_coefficient_α_eV_Å": 0, "conduction_spin_splitting_meV": 0, "conduction_spin_splitting_coefficient_α_eV_Å": 0}, "ground_state": {"method": "r²SCAN+rVV10", "program": "dft", "energy_above_hull_meV_per_atom": 41, "magnetic_order": "none"}, "notes_on_the_results": {"notes": ["Without the coupling, neither edge is a threefold level that lies clear of the other bands, so no split-off energy is given."]}, "run_times": {"this_property": ["r²SCAN single point, 2 runs (14 atoms): 19 s (24 k-points) and 39 s (96 k-points) on 4 vCPUs (Intel Xeon).", "r²SCAN single point with band energies, 2 runs (14 atoms, 24 k-points): 13 s (bands at 33 k-points) and 21 s (bands at 85 k-points) on 16 vCPUs (Intel Xeon).", "r²SCAN single point with band energies (14 atoms, 24 k-points, bands at 10 k-points): 23 s on 4 vCPUs (Intel Xeon).", "r²SCAN+SOC single point with band energies (14 atoms, 24 k-points, with a search for the band edges over many further k-points): 19 s on 16 vCPUs (Intel Xeon).", "Together these used 20 vCPU-minutes."]}}